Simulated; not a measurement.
{"formula": "Cr2(SO4)3", "space_group": "P2_1/c", "property": "magnetic ground state among collinear orders", "method": {"name": "r²SCAN+U (U = 1 eV on Cr)", "program": "dft", "known_error": "On oxides and halides with a U in our tests, it told rightly whether a magnet has a net moment or is an antiferromagnet in 158 of 184, missed measured ordered moments by 0.3 μB on average, and gave an order to 10 of 11 that really have none. Its competing phases and elements may have used any of our builds. Put on one zero, their energies agreed within 0.13 meV per atom in nine of ten, but about one magnetic run in fifty ended in another state."}, "notes": ["The moments are spins alone, and a site's is that within a sphere whose radius is about 0.4 of its atom's shortest bond.", "A label such as Cr1 counts that element's sites, in the structure's order.", "In our tests on oxides, the gap in r²SCAN with a U missed measured ones by 0.5 eV on average, and was about as often too wide as too narrow."], "caution": "Some of these results are doubtful; see the notes after them.", "structure": {"cell": {"a": 8.205, "b": 8.499, "c": 14.015, "beta": 124.85}, "sites": [["Cr", "4e", 0.1313, 0.0335, 0.3839], ["Cr", "4e", 0.3671, 0.0354, 0.1141], ["S", "4e", 0.0366, 0.6171, 0.6457], ["S", "4e", 0.2551, 0.1196, 0.6519], ["S", "4e", 0.4548, 0.7477, 0.9929], ["O", "4e", 0.0343, 0.7249, 0.1881], ["O", "4e", 0.1133, 0.5023, 0.7405], ["O", "4e", 0.1206, 0.0792, 0.686], ["O", "4e", 0.1566, 0.0906, 0.5273], ["O", "4e", 0.1692, 0.0742, 0.9486], ["O", "4e", 0.1678, 0.6145, 0.6051], ["O", "4e", 0.2611, 0.6731, 0.9462], ["O", "4e", 0.2986, 0.2109, 0.1764], ["O", "4e", 0.3865, 0.1318, 0.4409], ["O", "4e", 0.437, 0.023, 0.7185], ["O", "4e", 0.4546, 0.6875, 0.3947], ["O", "4e", 0.4863, 0.628, 0.5747]], "relaxed_in": "r²SCAN+U (U = 1 eV on Cr)", "starting_structure": "a calculated one from the Alexandria database"}, "values": {"magnetic_order": "antiferromagnetic", "kind_of_order_is_decided_in_this_method": false, "net_moment_μB_per_formula_unit": 0.0, "site_moments_μB": {"Cr1": [2.41, -2.41], "Cr2": [2.43, -2.43]}, "list_of_orders": [{"order": "the ground state's order (spins opposed in all of the Cr1–Cr2 pairs at 4.52 Å, all of the Cr1–Cr1 pairs at 4.86 Å and all at 5.25 Å)", "energy_meV_per_magnetic_atom": -0.2}, {"order": "spins opposed in all of the Cr1–Cr2 pairs at 4.52 Å, none of the Cr1–Cr1 pairs at 4.86 Å and none at 5.25 Å", "energy_meV_per_magnetic_atom": -0.1}, {"order": "parallel spins", "energy_meV_per_magnetic_atom": 0}]}, "ground_state": {"method": "r²SCAN+U", "program": "dft", "energy_above_hull_meV_per_atom": 0}, "notes_on_the_results": {"notes": ["By their coarse meshes of k-points, the list's energies can be several meV off.", "The lowest orders that were compared lie within 1 meV per magnetic atom of each other, so in this method the crystal would order only below about 10 K, if at all, unless other pairs of spins couple more strongly.", "The magnetic order is undecided, since the lowest states are too close to rank with confidence. One of them has a net moment of 6.0 μB per formula unit, and the values are for another. Spins are opposed in all of the Cr1–Cr2 pairs at 4.52 Å and in all of the Cr2–Cr2 pairs at 4.83 Å. The spins form alternating (1 1 −1) layers, 3.0 Å apart.", "This is the lowest state found from 54 collinear starts. The list's distances and energies, per Cr, are from rougher runs with fewer k-points, on the structure relaxed from parallel spins. With the full k-points, and relaxed only where that promised a gain, this state lies 0.2 meV per Cr below parallel spins. Relaxing this order promised next to no gain, so its structure is the one to which the parallel start relaxed. The gap depends on the order: in r²SCAN+U and on the same k-points, another state, with a net moment of 6.0 μB per formula unit, has a gap that is 0.20 eV narrower. The list leaves out further states, from +0.1 up."]}}